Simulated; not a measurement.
{"formula": "Ca3Fe5Sn3O16", "space_group": "Pm", "property": "band gap", "method": {"name": "HSE06, without phonons or spin–orbit coupling", "program": "dft", "known_error": "In our tests HSE06 left no gap in two magnets that are measured to have one of about 1 eV or more."}, "notes": ["The calculation keeps the crystal's symmetry, so it could miss a gap that needs orbitals or charges to order, or atoms to pair.", "The remaining notes are on the crystal's structure and ground state.", "r²SCAN+U can choose the wrong magnetic order, or give one to a crystal that really has none."], "caution": "The crystal's structure or ground state is in some doubt; see the notes after the results.", "values": {"band_gap_eV": 0.0, "sizes_of_the_largest_moments_within_atomic_spheres_μB": {"Fe": 4.06, "O": 0.29}}, "structure": {"cell": {"a": 9.322, "b": 3.101, "c": 10.839, "beta": 90.24}, "sites": [["Ca", "1a", 0, 0, 0], ["Ca", "1a", 0.4942, 0, 0.1975], ["Ca", "1b", 0.0121, 0.5, 0.4934], ["Fe", "1a", 0.3181, 0, 0.9648], ["Fe", "1a", 0.3255, 0, 0.4462], ["Fe", "1a", 0.8228, 0, 0.2282], ["Fe", "1a", 0.8323, 0, 0.7357], ["Fe", "1b", 0.1669, 0.5, 0.2353], ["Sn", "1b", 0.2042, 0.5, 0.7335], ["Sn", "1b", 0.6625, 0.5, 0.9401], ["Sn", "1b", 0.6783, 0.5, 0.4594], ["O", "1a", 0.0507, 0, 0.6824], ["O", "1a", 0.1278, 0, 0.3653], ["O", "1a", 0.2292, 0, 0.1297], ["O", "1a", 0.3337, 0, 0.7789], ["O", "1a", 0.5411, 0, 0.4853], ["O", "1a", 0.6398, 0, 0.8194], ["O", "1a", 0.7281, 0, 0.0577], ["O", "1a", 0.8325, 0, 0.4187], ["O", "1b", 0.1648, 0.5, 0.9205], ["O", "1b", 0.2613, 0.5, 0.5519], ["O", "1b", 0.3646, 0.5, 0.3216], ["O", "1b", 0.4632, 0.5, 0.019], ["O", "1b", 0.6674, 0.5, 0.27], ["O", "1b", 0.7923, 0.5, 0.6231], ["O", "1b", 0.872, 0.5, 0.8644], ["O", "1b", 0.9641, 0.5, 0.1738]], "relaxed_in": "r²SCAN+U (U = 2.5 eV on Fe)", "starting_structure": "a calculated one from the Materials Project"}, "ground_state": {"method": "r²SCAN+U", "program": "dft", "energy_above_hull_meV_per_atom": 65, "band_gap_eV": 0.0, "band_gap_with_spin_orbit_eV": 0.0, "magnetic_order": "antiferromagnetic", "kind_of_order_is_decided_in_this_method": false}, "notes_on_the_results": {"notes": ["The remaining notes are on the crystal's structure and ground state.", "The magnetic order is undecided, since the lowest states are too close to rank with confidence.", "The ground state's Fermi level lies about 0.7 eV above a gap of about 1.1 eV, with 2 electrons between them for every 54 atoms.", "The crystal comes out as a metal with its U, which suits insulators: a U favours moments, and an order of charges or orbitals that would open a gap can be missed."]}, "run_times": {"this_property": ["HSE06 single point with band energies, 2 runs (54 atoms, 14 k-points, bands at 9 k-points, spin-polarised): 2.7 to 2.8 min each on 32 vCPUs (AMD EPYC).", "PBEsol+U single point, 2 runs (54 atoms, 6 k-points, spin-polarised): 30 to 45 s each on 4 vCPUs (AMD EPYC).", "PBEsol+U search for the lowest filling of the orbitals (54 atoms, 6 k-points, spin-polarised, light settings): 3.4 min on 16 vCPUs (AMD EPYC).", "Together these used 3.9 vCPU-hours."]}}